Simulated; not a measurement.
{"formula": "CdSnSbP", "space_group": "Cc", "property": "point defect", "of": {"defect": "Nb on Sn's site"}, "method": {"name": "HSE06 supercell at one k-point, with the atoms held where r²SCAN+rVV10 left them after a search in PBEsol, and corrected for its size", "program": "VASP 6.6.1, with our DFT code for the band gap and the permittivities, our DFT code for the step to the valence-band top, and pydefect 0.10.1 for the correction", "known_error": "Twenty donors' levels were 0.13 eV from measured ones on average, but the eight deeper than 0.1 eV were 0.3 off and the worst 1.2. Any check of this hybrid's levels against measurement, here or in the notes, used r²SCAN's step from the supercell's highest filled level to the valence-band top. None was repeated with the hybrid's own step, which is used here. That step is calculated in our DFT code, and is taken to be the same in VASP."}, "notes": ["Where Nb has a partly filled d or f shell, its levels are less sure, since its structures and spins come from semilocal functionals, and a hybrid too can misplace such a shell.", "Only the nearest neighbours are listed, so longer bonds may be left out."], "caution": "Some of these results are doubtful; see the notes after them.", "values": {"host_band_gap_eV": 0.59, "stable_charges": [1, 0], "transition_levels": [{"charges": "+1/0", "above_valence_band_eV": 0.03, "below_conduction_band_eV": 0.56}]}, "structure": {"cell": {"a": 8.801, "b": 8.81, "c": 7.432, "beta": 125.24}, "sites": [["Cd", "4a", 0, 0.1485, 0], ["Sn", "4a", 0.0355, 0.3877, 0.5012], ["Sb", "4a", 0.1457, 0.121, 0.7504], ["P", "4a", 0.1446, 0.3806, 0.251]], "relaxed_in": "r²SCAN+rVV10", "starting_structure": "a calculated one from the Open Quantum Materials Database"}, "ground_state": {"method": "r²SCAN+rVV10", "program": "our DFT code", "energy_above_hull_meV_per_atom": 20, "magnetic_order": "none"}, "notes_on_the_results": {"notes": ["Charges from +1 to −3 were calculated, in a supercell of 48 atoms whose images lie 11.5 Å apart. There, at one mean-value k-point, away from Γ, VASP relaxed 21 defect structures with PBEsol, and then, with r²SCAN+rVV10, the best at each charge that the defect held. A relaxation stops, often at its first step in the second functional, once it is predicted to gain under 4 meV more in the first or 8 meV in the second, and that gain is counted. One that runs out of steps may have up to 50 meV left. The size correction (after Kumagai and Oba) uses a static permittivity of 13.7 to 14.7 by axis, from our DFT code's perturbation theory with r²SCAN. That functional gives this crystal a direct gap of only 0.31 eV, so the permittivity is a rough one, from a coarse k-mesh that avoids the points of high symmetry.", "VASP then ran HSE06 on four of the defect's structures and on the perfect cell, with the atoms held. Those are the states that were stable in r²SCAN or might become so, with any other spin that lay lowest in PBEsol but that neither of the two could hold, and the hybrid hasn't tested any other charge. The valence-band top is the perfect cell's highest level, moved by HSE06's own step from its k-point to the true top, and the gap of 0.6 eV is HSE06's by our DFT code. These values leave out spin–orbit coupling, which narrows the ground state's gap by 0.07 eV. The step from the perfect cell's highest filled level to the valence-band top is 0.38 eV, by two HSE06 runs in our DFT code on r²SCAN+rVV10's structures: the perfect supercell at its one k-point, and the crystal's own cell on a k-mesh. Having only one k-point shifts that level, usually downwards through the exact exchange, and counting the step from it cancels that error.", "As the Fermi level rises through the gap, the defect's charge goes from +1 to 0. (+1/0) lies 0.03 eV above the valence-band top and 0.56 eV below the conduction-band bottom. No negative state was found to be stable in the gap (though the crossing (0/−1) lies only 0.05 eV inside the conduction band).", "Counting from the valence-band top, the study from r²SCAN+rVV10's energies, in the same gap, has (+1/0) at 0.13 eV.", "At a charge of +1, it has 2 P at 2.42 Å and 2 Sb at 2.70 Å, where Sn had 2 P at 2.54 Å and 2 Sb at 2.80 Å. At a charge of 0, with one unpaired electron and 79% of the atoms' spin on one Nb, it has 2 P at 2.43 Å and 2 Sb at 2.72 Å, where Sn had 2 P at 2.54 Å and 2 Sb at 2.80 Å.", "The level (+1/0) lies so near the valence-band top that the charge +1 may not be stable.", "The remaining notes are on the crystal's structure and ground state.", "In r²SCAN+rVV10, a gap as narrow as this crystal's is often half the real one, or less."]}, "run_times": {"this_property": ["Our DFT code, r²SCAN single point, 2 runs (8 atoms): 9 s (36 k-points) and 16 s (180 k-points) on 4 vCPUs (Intel Xeon 6975P-C).", "Our DFT code, r²SCAN single point with band energies, 5 runs (8 atoms): from 8 s (100 k-points, bands at 1 k-point) to 52 s (100 k-points, bands at 177 k-points) on 4 vCPUs, summing to 1.8 min.", "Our DFT code, HSE06 single point with band energies (8 atoms, 75 k-points, bands at 4 k-points): 2.3 min on 16 vCPUs (AMD EPYC).", "Our DFT code, r²SCAN DFPT permittivity and Born charges with their ground state (8 atoms, 32 k-points): 2.9 min on 4 vCPUs (AMD EPYC 9R45).", "Our DFT code, r²SCAN DFPT Γ-point phonons with their ground state (8 atoms, 32 k-points): 21 min on 4 vCPUs (AMD EPYC 9R45).", "pydefect, finite-size charge corrections, 32 runs: 2 to 3 s each on 4 vCPUs, summing to 91 s.", "Our DFT code, HSE06 single point of the perfect supercell for the step to the valence-band top (48 atoms, 1 k-point): 10 s on 16 vCPUs (Intel Xeon).", "Our DFT code, HSE06 single point with band edges for the step to the valence-band top (8 atoms, 100 k-points): 10 s on 16 vCPUs (Intel Xeon).", "Its runs, timed or not, include those on the perfect crystal, and the semilocal search for the defect's structures."]}}